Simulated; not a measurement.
{"formula": "TlTaS3", "space_group": "Pnma", "property": "the gap's shift by zero-point motion and by warming, and its slope", "method": {"name": "the gap with temperature, starting from the crystal as relaxed in r²SCAN", "program": "VASP 6.6.1; our DFT code; the learned potential PET-OMAD; the learned potential PET-MAD", "settings": {"functional": "r2SCAN"}, "run_in": "r²SCAN", "in_general": "Second-order perturbation theory (Allen, Heine and Cardona, non-adiabatic) shifts the ground state's band edges by PBEsol's or r²SCAN's harmonic phonons, corrected for long polar waves. Thermal expansion comes from a learned potential, which relaxes the crystal itself, and its effect from the ground state's method. Anharmonicity, spin–orbit coupling and excitons are omitted. PBE's zero-point shifts mostly lie within 25% of measured ones (Miglio and others, 2020), and slopes are usually too gentle. A run that names no functional takes r²SCAN where the tool allows that for the crystal, and otherwise PBEsol. In our tests on 15 crystals, r²SCAN's zero-point shifts were 40% over measured ones at the median. PBEsol's shifts are ABINIT's or Quantum ESPRESSO 7.5's, with our own pseudopotentials. r²SCAN's are VASP's, from displaced supercells. Our scripts join the sums and work out α, the expansion, supercells' force constants and, outside ABINIT, the longest waves.", "caveats": ["Its expansion is a learned potential's. Such potentials' expansions are typically 10 to 20% off measurement, and they often err on which axis expands more."]}, "structure": {"cell": {"a": 9.34, "b": 3.519, "c": 14.456}, "sites": [["Tl", "4c", 0.0253, 0.25, 0.1726], ["Ta", "4c", 0.3389, 0.25, 0.9305], ["S", "4c", 0.2461, 0.25, 0.7875], ["S", "4c", 0.3082, 0.25, 0.5], ["S", "4c", 0.479, 0.25, 0.0982]], "relaxed_in": "r²SCAN", "starting_structure": "a measured one from the Crystallography Open Database"}, "values": {"zero-point_shift_of_the_gap_with_r²SCAN's_phonons_in_meV": null, "shift_of_the_gap_at_300_K_from_the_static_crystal's_with_r²SCAN's_phonons_in_meV": null, "change_of_the_gap_with_temperature_near_300_K_with_r²SCAN's_phonons_in_meV/K": null, "change_of_the_gap_with_temperature_near_300_K_at_a_fixed_lattice_with_r²SCAN's_phonons_in_meV/K": -0.573, "zero-point_shift_of_the_gap_at_a_fixed_lattice_with_r²SCAN's_phonons_in_meV": -122, "shift_of_the_gap_at_300_K_at_a_fixed_lattice_with_r²SCAN's_phonons_in_meV": -250, "band_gap_at_300_K_with_r²SCAN's_phonons_in_eV": null, "Fröhlich_coupling_α_of_the_more_strongly_coupled_carrier_with_r²SCAN's_phonons": 2.5}, "notes_on_the_results": {"notes": ["The gap with temperature, by the non-adiabatic theory of Allen, Heine and Cardona in VASP, with r²SCAN's electrons and harmonic phonons in the ground state's own cell. Between the ground state's band edges this calculation has a gap of 0.73 eV.", "At a fixed lattice, zero-point motion moves the valence edge (at a point near k = (0.08, 0, 0)) by +65 meV and the conduction edge (at a point near k = (0.25, 0, 0)) by −57, and so the gap by −122. At 300 K these are +135, −116 and −250 meV.", "For comparison, the long-range field of polar phonons alone would bind a hole by 58 meV (α = 2.5, with ⟨√m⟩² = 1.3 electron masses), and an electron by 49 meV (α = 2.2, with ⟨√m⟩² = 0.96 electron masses). That is Fröhlich's αħω, with ε∞ = 9.3, ε₀ = 55.9 and a mean polar phonon of 24 meV. The Born charges and ε∞ are by perturbation theory in our DFT code, with r²SCAN.", "The phonons' mean energy is 22 meV. The atoms' root mean square displacements along one axis at 0 and 300 K are, in pm: S 5.3 and 11.4; Ta 3.6 and 11.1; Tl 5.0 and 19.0.", "The thermal expansion is by the quasi-harmonic approximation to first order, in the learned potential PET-OMAD, on a structure that the potential relaxed and DFT didn't. Put on the ground state's own cell, it changes the volume by +0.56% at 0 K and +2.33% at 300 K, by which temperature it has changed a by +0.05%, b by +0.37% and c by +1.91%. In r²SCAN that moves the gap by +24 and +78 meV, with a slope of +0.245 meV/K near 300 K. Such potentials' expansions are typically 10 to 20% off measurement, and they often err on which axis expands more. A check by a second learned potential gave no usable result.", "At a fixed lattice, the gap changes by −0.573 meV/K near 300 K. With the expansion's +24 and +78 meV, its shifts at 0 and 300 K would be −98 and −172 meV, with a slope of −0.328 meV/K, but those totals count as no value.", "The phonons were calculated in one supercell, of 120 atoms and with one wave vector for its electrons, and interpolated to a mesh of 8×20×6, with a correction for longer polar waves. Halving that mesh moves the shifts at 0 and 300 K by 16 and 7 meV, and the slope by 0.10 meV/K, so they are rough. The sum's broadening, of 20 meV, makes the polar phonons' part of the slope a tenth or two too steep. The valence edge's shift was taken 0.06 Å⁻¹ from it, at the nearest point that the sums' meshes hold, which makes it less sure. Tl moves so far that anharmonicity, which is left out, probably matters at 300 K. Spin–orbit coupling is left out, which with Ta and Tl can change an edge and its shift.", "In a first supercell, of 80 atoms, a phonon branch came out imaginary or nearly so between the calculated wave vectors, so the run was repeated in one of 120 atoms, whose result this is. The first supercell's shifts at a fixed lattice, at 0 and 300 K, were −127 and −253 meV, with a slope of −0.570 meV/K."]}, "run_times": {"this_calculation": ["Our DFT code, r²SCAN single point, 5 runs (20 atoms, 84 k-points): 16 to 19 s each on 4 vCPUs (AMD EPYC), summing to 84 s.", "Our DFT code, r²SCAN DFPT permittivity and Born charges with their ground state (20 atoms, 84 k-points, 384-point k-mesh for the density and further k-points of its own for the field's response): 3.4 min on 16 vCPUs (AMD EPYC).", "The learned potential PET-OMAD, relaxation, and quasi-harmonic phonons in supercells (20-atom unit cell): 3.1 min on 4 vCPUs (AMD EPYC).", "Our DFT code, r²SCAN single point with band energies, 4 runs (20 atoms, 60 k-points, bands at 32 k-points): 7 to 24 s each on 16 vCPUs, summing to 48 s.", "Our DFT code, r²SCAN single point with band energies, 2 runs (20 atoms, 60 k-points, bands at 1 k-point): 16 to 17 s each on 4 vCPUs (AMD EPYC).", "The learned potential PET-MAD, relaxation, and quasi-harmonic phonons in supercells (20-atom unit cell): 4.1 min on 4 vCPUs (AMD EPYC)."]}}